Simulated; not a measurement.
{"formula": "Cr3Pd12Au", "space_group": "P4/mmm", "property": "magnetic ground state among collinear orders", "method": {"name": "r²SCAN", "program": "dft", "known_error": "On metals of V to Ni other than oxides and halides in our tests, it told rightly whether a magnet has a net moment or is an antiferromagnet in 82 of 96, made strong magnets' net moments 14% too large on average, and gave moments to 13 of 22 that have no magnetic order. Its competing phases and elements may have used any of our builds. Put on one zero, their energies agreed within 0.13 meV per atom in nine of ten, but about one magnetic run in fifty ended in another state."}, "notes": ["The moments are spins alone, and a site's is that within a sphere whose radius is about 0.4 of its atom's shortest bond.", "A label such as Cr1 counts that element's sites, in the structure's order.", "The values with spin–orbit coupling rest on a further run, with no atom moved and the spins started along c. All the others leave it out.", "r²SCAN puts the magnetic metals Cr, Fe and Co too low in energy beside many of their compounds, so one that has been made can seem unstable, most of all where that element is among its competing phases.", "Plain r²SCAN's moments in the antiferromagnetic metals that we tested were about right where the measured ones are large, but 1 to 2 μB too high where those are about 2 μB or less. Plain r²SCAN also gives moments, small or large, to many metals that have no magnetic order."], "caution": "Some of these results are doubtful; see the notes after them.", "structure": {"cell": {"a": 3.907, "c": 15.655}, "sites": [["Cr", "1a", 0, 0, 0], ["Cr", "2g", 0, 0, 0.2481], ["Pd", "1c", 0.5, 0.5, 0], ["Pd", "1d", 0.5, 0.5, 0.5], ["Pd", "2h", 0.5, 0.5, 0.2463], ["Pd", "4i", 0, 0.5, 0.1238], ["Pd", "4i", 0, 0.5, 0.3692], ["Au", "1b", 0, 0, 0.5]], "relaxed_in": "r²SCAN", "starting_structure": "a calculated one from the Alexandria database"}, "values": {"magnetic_order": "antiferromagnetic", "kind_of_order_is_decided_in_this_method": true, "net_moment_μB_per_formula_unit": 0.0, "site_moments_μB": {"Cr1": [3.44, -3.44], "Cr2": [3.33, -3.33]}, "with_spin_orbit": {"sizes_of_spin_moments_μB": {"Cr": {"from": 3.34, "to": 3.44}}}, "without_it_on_the_same_k_points": {"sizes_of_spin_moments_μB": {"Cr": {"from": 3.34, "to": 3.44}}}, "list_of_orders": [{"order": "the ground state's order (spins opposed in all of the Cr1–Cr2 pairs at 3.85 Å, all of the Cr1–Cr1 pairs at 3.92 Å and all of the Cr2–Cr2 pairs at 7.87 Å)", "energy_meV_per_magnetic_atom": -133}, {"order": "spins opposed in all of the Cr1–Cr2 pairs at 3.85 Å, all of the Cr1–Cr1 pairs at 3.92 Å and none of the Cr2–Cr2 pairs at 7.87 Å", "energy_meV_per_magnetic_atom": -130}, {"order": "spins opposed in none of the Cr1–Cr2 pairs at 3.85 Å, all of the Cr1–Cr1 pairs at 3.92 Å and all of the Cr2–Cr2 pairs at 7.87 Å", "energy_meV_per_magnetic_atom": -29}, {"order": "parallel spins", "energy_meV_per_magnetic_atom": 0}]}, "ground_state": {"method": "r²SCAN", "program": "dft", "energy_above_hull_meV_per_atom": 1}, "notes_on_the_results": {"notes": ["By their coarse meshes of k-points, the list's energies can be several meV off.", "Spins are opposed in all of the Cr1–Cr2 pairs at 3.88 Å and in all of the Cr1–Cr1 pairs at 3.91 Å.", "This is the lowest state found from 13 collinear starts. The list's distances and energies, per Cr, are from rougher runs with fewer k-points, on the structure relaxed from parallel spins. With the two compared states relaxed and with the full k-points, this state lies 131 meV per Cr below parallel spins. The list leaves out further states, from −16.8 up."]}}